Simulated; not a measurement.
{"formula": "Pd2AuF11", "space_group": "Ibam", "property": "effective masses", "method": {"name": "r²SCAN+rVV10 without spin–orbit coupling or phonons, as the bare bands' conductivity masses, averaged over each edge's carriers at 300 K", "program": "The DFT code and BoltzTraP2 26.3.1"}, "notes": ["The layers lie in the ac plane.", "A carrier's mass is the harmonic mean over directions.", "The distance to the next band is the least at one k-point, among the states within 0.1 eV of the edge.", "A density-of-states mass gives the effective density of states at 300 K, and can lie under the conductivity mass where a band isn't parabolic.", "Spin–orbit coupling on its heavy atoms can change the masses markedly."], "caution": "Some of these results are doubtful; see the notes after them.", "structure": {"cell": {"a": 7.833, "b": 10.412, "c": 10.62}, "sites": [["Pd", "8j", 0.2214, 0.4044, 0], ["Au", "4a", 0, 0, 0.25], ["F", "4d", 0.5, 0, 0], ["F", "8j", 0.0676, 0.826, 0], ["F", "16k", 0.1461, 0.3016, 0.1307], ["F", "16k", 0.1891, 0.0243, 0.1312]], "relaxed_in": "r²SCAN+rVV10", "starting_structure": "a calculated one from the Alexandria database"}, "values": {"electron_mass_mₑ": 9.0, "electron_masses_by_direction_mₑ": {"along c": 4.6, "along b": 14, "along a": 22}, "electron_mass_within_layers_mₑ": 7.6, "electron_density_of_states_mass_mₑ": 6.0, "effective_density_of_conduction_states_at_300_K_per_cm3": 3.7e+20, "conduction_bottom_at": "Γ", "distance_to_the_next_conduction_band_eV": 0.0, "hole_mass_mₑ": 10, "hole_masses_by_direction_mₑ": {"along a": 6.2, "along b": 9.1, "along c": 42}, "hole_mass_within_layers_mₑ": 11, "hole_density_of_states_mass_mₑ": 9.5, "effective_density_of_valence_states_at_300_K_per_cm3": 7.3e+20, "valence_top_at": "Γ", "distance_to_the_next_valence_band_eV": 0.0}, "ground_state": {"method": "r²SCAN+rVV10", "program": "dft", "energy_above_hull_meV_per_atom": 84, "magnetic_order": "none"}, "notes_on_the_results": {"notes": ["The gap of these bands, 0.93 eV, is well under HSE06's with spin–orbit coupling, 2.52, so their edges may be other states than the real ones, or have other shapes.", "A check of the slopes at some points suggests that the interpolation makes the holes about 9% too heavy.", "The remaining notes are on the crystal's structure and ground state.", "In our tests on compounds of Rh, Ir, Pd, Pt or Au with oxygen or a halogen, so narrow a gap in r²SCAN+rVV10 was typically 45 to 65% narrower than HSE06's, which may itself be too wide."], "on_the_method": {"known_error": "We have no test on bands as narrow as its electrons' and holes', whose masses depend strongly on the functional, and whose real carriers often hop as small polarons."}}, "run_times": {"this_property": ["r²SCAN+rVV10 single point with band energies, 5 runs (28 atoms, 72 k-points): from 14 s (bands at 5 k-points) to 3.3 min (bands at 320 k-points) on 16 vCPUs (Intel Xeon), summing to 7.0 min.", "BoltzTraP2, band interpolation and Boltzmann transport (28 atoms, 13 bands, 163 irreducible k-points): 5 s on 4 vCPUs (AMD EPYC).", "Together these used 1.9 vCPU-hours."]}}